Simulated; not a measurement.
{"formula": "FeNi3Zn2", "space_group": "P4/mmm", "property": "optical response and colour of a metal", "method": {"name": "r²SCAN", "program": "dft", "known_error": "In our tests on 21 metals, its reflectance near 633 nm missed the measured one by 4 percentage points in the median, but by 19 to 28 in copper, TiN and AuAl₂, and in an earlier test by 38 in VN."}, "notes": ["The spectrum is that of independent particles, without local fields or spin–orbit coupling. The free electrons' damping isn't calculated, but taken as 0.1 eV. The transitions between bands are smeared by 0.1 eV, and their lifetimes, which would smooth peaks and dips, are left out.", "A reflectance is a flat surface's at normal incidence, and the colour is that of its mirror reflection in daylight. They and ε are means over polarisations. The film is free-standing and has that mean ε, and the sunlight is AM1.5G. The sphere is far smaller than the wavelength, and a value for a range is a mean over photon energy.", "These are the figures of the magnetic order that is given, and can change much with that order. The plasma energy and colour can be far off if the moments are false.", "The lowest plasmon is taken as the first energy at which ε₁ rises through zero with an ε₂ under 2, or under 5 if that zero is sharp. The strongest peak of energy loss can lie far higher. Over 8 eV ε₁ often grazes zero, so the plasmon can be many eV wide, and another zero could have counted. Its energy hasn't been tested against measurement.", "The remaining notes are on the crystal's structure and ground state.", "r²SCAN puts the magnetic metals Cr, Fe and Co too low in energy beside many of their compounds, so one that has been made can seem unstable, most of all where that element is among its competing phases.", "r²SCAN can give a metal moments that are too large, or that the real one lacks, and can choose the wrong order."], "caution": "The crystal's structure or ground state is in some doubt; see the notes after the results.", "structure": {"cell": {"a": 2.629, "c": 9.979}, "sites": [["Fe", "1a", 0, 0, 0], ["Ni", "1d", 0.5, 0.5, 0.5], ["Ni", "2h", 0.5, 0.5, 0.164], ["Zn", "2g", 0, 0, 0.334]], "relaxed_in": "r²SCAN", "starting_structure": "a calculated one from the Alexandria database"}, "values": {"unscreened_plasma_energy_of_free_electrons_eV": 4.85, "least_unscreened_plasma_energy_over_polarisations_eV": 4.56, "polarisation_of_plasmon_and_onset": "none, as they are those of the mean ε", "lowest_plasmon_eV": 12.15, "interband_onset_eV": null, "reflectance_percent": {"450 nm": 54, "550 nm": 59, "633 nm": 63, "650 nm": 64}, "permittivity_at_633_nm": {"ε1": -8.4, "ε2": 18}, "interband_ε2": {"0.5 eV": 73, "0.75 eV": 102, "1 eV": 40, "1.25 eV": 33, "1.5 eV": 23, "2 eV": 17, "3 eV": 11, "5 eV": 7.8}, "plasmonic_quality_−ε1/ε2_at_633_nm": 0.48, "colour_CIELAB": {"L*": 81, "a*": 2, "b*": 5, "C*": 5}, "sunlight_absorbed_by_an_opaque_piece_percent": 34, "daylight_through_a_10_nm_film_percent": 27, "width_of_hyperbolic_range_eV": 0.0, "absorption_of_a_small_sphere_in_water_um2_per_um3": {"400 to 700 nm": 19, "700 to 1350 nm": 3.9}, "mean_interband_ε2_from_800_to_2500_nm": 53}, "ground_state": {"method": "r²SCAN", "program": "dft", "energy_above_hull_meV_per_atom": 23, "magnetic_order": "antiferromagnetic", "kind_of_order_is_decided_in_this_method": false}, "notes_on_the_results": {"notes": ["The free electrons' plasma energy is 4.85 eV (5.0 across c and 4.6 along c). With the transitions between bands, the lowest plasmon lies at 12.15 eV, where the mean ε₁ rises through zero and ε₂, with the free electrons' part, is 1.7.", "Up to 8 eV, the mean ε₂ of the transitions between bands has a local peak of 99 at 0.7 eV. It is already over 1 at 0.3 eV, the lowest energy that is looked at, so no onset is given. A clear window, in which it stays under 1 just above the plasmon, is looked for only where the plasmon lies under 5 eV.", "At 633 nm, depending on the polarisation, it reflects 62% across c and 66% along c, a contrast of 4 points.", "The absorption of a small sphere of it in water has no strong, clear peak between 0.5 and 5 eV, but rises to 66 μm² per μm³ by 5 eV. The sphere's plasmon needs ε₁ near −3.5 and a small ε₂.", "From 3.93 eV to 4.05 eV, ε₁ is negative for one polarisation and positive for another. But to count as hyperbolic it has to be larger in size than ε₂ in both, and no such range is 0.05 eV wide. Within that stretch it comes nearest at 4.00 eV, where ε is 0.16 + 9.7i across c and −4.3 + 6.5i along c.", "The remaining notes are on the crystal's structure and ground state.", "The magnetic order is undecided, since the lowest states are too close to rank with confidence."]}, "run_times": {"this_property": ["r²SCAN single point with independent-particle optics (12 atoms, 676 k-points, 338-point k-mesh for the optics, 184 bands, k·p interpolation between the k-points, spin-polarised): 2.1 min on 16 vCPUs (AMD EPYC)."]}}